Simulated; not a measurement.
{"material": "amorphous Mg₀.₇Si₀.₃O₀.₉₅N₀.₂₄ on InAlAs₂", "family": "amorphous insulators on silicon, germanium and other cubic channels", "design": {"channel": "InAlAs2", "host": "Mg", "guest": "Si", "share": 0.3, "nitrogen": 0.2}, "what": "one cell of amorphous Mg₀.₇Si₀.₃O₀.₉₅N₀.₂₄", "formula": "Mg42N14O57Si18", "method": "Quenched from the melt with the learned potential PET-MAD, which also gave the vibrations, and relaxed with its cell in r²SCAN (our DFT code). The gap with vibrations is from one snapshot, so its difference from the gap at rest is noisy. A gap is at Γ. It passes over one filled level for every 20 anions, and up to as many empty ones that are spread over fewer than ten atoms. The optical permittivity is from r²SCAN in VASP.", "check_against_measurements": {"summary": "This method failed its check, against internal photoemission from one group on 12 channels and photoemission from seven groups on silicon. Between channels, a change in the insulator's conduction edge over the channel's valence edge was 0.68 eV off (root mean square), where 0.5 was allowed and predicting no change gives 0.70. A change of insulator was 0.69 eV off for electrons, against 0.64, and 0.87 for holes, against 0.92. Without silica, both were about twice as far off as predicting no change. Against internal photoemission, the conduction edges of insulators other than silica lay 0.5 eV too low on silicon, on average, and 0.5 eV too high on germanium. Barriers for holes were 0.7 eV too high on average, and Al₂O₃'s and HfO₂'s on silicon 0.9 to 2.3 eV too high. Nine of the alloy channels weren't compared, SiGe among them. The channel's gap, which the barrier for electrons subtracts, is unchecked, as are the density, the permittivity and the bonds.", "properties": {}}, "caveats": ["By our own rule, a cell is partly crystallised if its cations' strongest Bragg peak is over half a perfect crystal's. Glassy ones have 0.15 to 0.4 of it, and some lie between.", "The hybrid's gaps of these glasses can miss those of real films by about 2 eV either way. Silica's is 9.9 eV against a measured 8.9 (Afanas'ev and Stesmans, 2000)."], "quench_ps": 14.1, "partly_crystallised": false, "density_g_cm3": 2.835, "optical_permittivity_zz": 2.906, "gap_ev": {"r2scan": 3.386, "hse06": 4.245, "dielectric_dependent_pbe0": 5.799, "dielectric_dependent_pbe0_with_vibrations": 5.519}, "cations": {"Mg": {"anions_around": 4.548, "median_bond_angstrom": 2.041}, "Si": {"anions_around": 4.0, "median_bond_angstrom": 1.662}}, "largest_force_left_ev_angstrom": 0.041, "structure_from_learned_potential": {"lattice_angstrom": [[11.569, 0.0, 0.0], [0.0, 11.569, 0.0], [0.0, 0.0, 11.569]], "sites_fractional": [["O", 0.0853, 0.7204, 0.6461], ["Mg", 0.0028, 0.2298, 0.5274], ["Mg", 0.2878, 0.517, 0.7456], ["Si", 0.7965, 0.2134, 0.1442], ["O", 0.2345, 0.9762, 0.3219], ["O", 0.4756, 0.9778, 0.0293], ["O", 0.5738, 0.7034, 0.0615], ["O", 0.3346, 0.7813, 0.0809], ["Mg", 0.8926, 0.8782, 0.8902], ["O", 0.1227, 0.2837, 0.6468], ["Mg", 0.4245, 0.408, 0.3903], ["O", 0.5651, 0.4205, 0.0365], ["N", 0.7101, 0.3474, 0.7767], ["Si", 0.2194, 0.8463, 0.0372], ["N", 0.23, 0.9922, 0.0472], ["N", 0.3537, 0.0597, 0.8534], ["Si", 0.3467, 0.9163, 0.387], ["Si", 0.2393, 0.2493, 0.579], ["Mg", 0.1013, 0.3418, 0.8035], ["O", 0.2315, 0.94, 0.6506], ["O", 0.1922, 0.164, 0.4762], ["O", 0.2605, 0.4494, 0.3056], ["Si", 0.6982, 0.0082, 0.2883], ["O", 0.6932, 0.6046, 0.8856], ["O", 0.984, 0.0661, 0.577], ["Mg", 0.562, 0.5488, 0.1555], ["O", 0.0299, 0.0093, 0.1999], ["O", 0.6263, 0.1172, 0.3381], ["Mg", 0.852, 0.4865, 0.1857], ["Mg", 0.6856, 0.0156, 0.0255], ["Mg", 0.1663, 0.5361, 0.9556], ["Si", 0.628, 0.7248, 0.9311], ["O", 0.7077, 0.6381, 0.2537], ["Si", 0.9543, 0.3532, 0.993], ["Mg", 0.0409, 0.7137, 0.4786], ["O", 0.2878, 0.8119, 0.4592], ["Mg", 0.4264, 0.4153, 0.9428], ["Mg", 0.3429, 0.6912, 0.3444], ["N", 0.3506, 0.1973, 0.6598], ["Mg", 0.2271, 0.2854, 0.0475], ["O", 0.2168, 0.8066, 0.9006], ["O", 0.1953, 0.5664, 0.1181], ["Mg", 0.1377, 0.9964, 0.5116], ["Mg", 0.1828, 0.0719, 0.1926], ["Mg", 0.4766, 0.8506, 0.1438], ["O", 0.8988, 0.6039, 0.7155], ["O", 0.4272, 0.8425, 0.3008], ["Si", 0.9025, 0.9812, 0.1546], ["O", 0.874, 0.9975, 0.0149], ["Mg", 0.7093, 0.3387, 0.5881], ["O", 0.5706, 0.2763, 0.5163], ["O", 0.5588, 0.4263, 0.2866], ["O", 0.4054, 0.5943, 0.2133], ["Mg", 0.0894, 0.5565, 0.2449], ["O", 0.3677, 0.1792, 0.0687], ["Mg", 0.1828, 0.9572, 0.8136], ["Si", 0.4261, 0.594, 0.5846], ["Mg", 0.8815, 0.5936, 0.8909], ["Mg", 0.6249, 0.2176, 0.8825], ["Mg", 0.5025, 0.9546, 0.8608], ["O", 0.4066, 0.2507, 0.3165], ["Mg", 0.4883, 0.1515, 0.4232], ["O", 0.5405, 0.9267, 0.6818], ["O", 0.1552, 0.648, 0.3684], ["O", 0.4113, 0.0106, 0.4681], ["O", 0.7333, 0.4509, 0.4676], ["O", 0.2873, 0.3631, 0.5053], ["O", 0.4643, 0.5812, 0.449], ["O", 0.6376, 0.0521, 0.8633], ["Mg", 0.6303, 0.5532, 0.3825], ["Mg", 0.381, 0.0155, 0.6358], ["O", 0.1062, 0.7987, 0.1187], ["N", 0.5168, 0.7705, 0.8461], ["Si", 0.3571, 0.0536, 0.0057], ["O", 0.7661, 0.3231, 0.2255], ["Mg", 0.7061, 0.4336, 0.9503], ["O", 0.2834, 0.594, 0.5908], ["O", 0.9474, 0.7313, 0.9675], ["O", 0.1511, 0.2391, 0.2036], ["O", 0.706, 0.1985, 0.0355], ["N", 0.8793, 0.8362, 0.1811], ["N", 0.0122, 0.0026, 0.8183], ["O", 0.879, 0.3219, 0.6199], ["O", 0.6382, 0.9242, 0.1861], ["O", 0.9816, 0.2246, 0.3595], ["Mg", 0.8859, 0.9481, 0.4908], ["O", 0.7571, 0.9203, 0.3838], ["Mg", 0.6955, 0.0066, 0.7148], ["N", 0.8034, 0.0775, 0.2091], ["Mg", 0.8218, 0.7419, 0.6353], ["Mg", 0.6643, 0.31, 0.3579], ["Si", 0.8431, 0.2793, 0.7538], ["O", 0.3328, 0.5494, 0.9028], ["O", 0.9551, 0.6302, 0.182], ["Mg", 0.246, 0.7733, 0.615], ["O", 0.0, 0.4169, 0.2489], ["N", 0.4755, 0.4973, 0.6798], ["O", 0.7245, 0.8252, 0.9565], ["O", 0.4355, 0.7331, 0.6274], ["O", 0.4704, 0.2767, 0.8367], ["Si", 0.0135, 0.2776, 0.2359], ["Mg", 0.8188, 0.754, 0.3365], ["Mg", 0.8768, 0.5129, 0.5272], ["O", 0.868, 0.6832, 0.48], ["Mg", 0.4814, 0.3226, 0.6567], ["O", 0.3446, 0.3986, 0.0985], ["Mg", 0.0971, 0.8734, 0.2849], ["Mg", 0.714, 0.7753, 0.1372], ["Mg", 0.3687, 0.7094, 0.9311], ["N", 0.114, 0.52, 0.788], ["N", 0.8363, 0.9118, 0.6717], ["N", 0.9401, 0.2411, 0.1007], ["Mg", 0.9629, 0.119, 0.938], ["Mg", 0.4742, 0.3004, 0.1649], ["Si", 0.3508, 0.1997, 0.8085], ["N", 0.9427, 0.2801, 0.8615], ["Mg", 0.6363, 0.5422, 0.7352], ["N", 0.8635, 0.464, 0.0088], ["Si", 0.3036, 0.5058, 0.1801], ["Si", 0.5444, 0.7847, 0.701], ["Si", 0.0431, 0.5904, 0.6848], ["O", 0.0284, 0.8777, 0.4353], ["Mg", 0.2442, 0.2718, 0.3445], ["Si", 0.9289, 0.0241, 0.7032], ["O", 0.252, 0.2813, 0.8689], ["O", 0.8248, 0.1342, 0.7273], ["Si", 0.9702, 0.7457, 0.1063], ["Mg", 0.1924, 0.5104, 0.4703], ["O", 0.6556, 0.7068, 0.663], ["O", 0.042, 0.5243, 0.5543], ["O", 0.0936, 0.3823, 0.9949]]}, "structure_after_r2scan": {"lattice_angstrom": [[11.764, 0.069, 0.007], [0.069, 11.377, 0.007], [0.007, 0.007, 11.53]], "sites_fractional": [["O", 0.0854, 0.7221, 0.6457], ["Mg", 0.0036, 0.2363, 0.5306], ["Mg", 0.285, 0.5127, 0.7439], ["Si", 0.8013, 0.2136, 0.1454], ["O", 0.235, 0.9677, 0.3245], ["O", 0.4672, 0.9774, 0.0266], ["O", 0.5768, 0.7036, 0.0628], ["O", 0.3324, 0.7842, 0.0821], ["Mg", 0.8964, 0.8782, 0.887], ["O", 0.1231, 0.2836, 0.6486], ["Mg", 0.4218, 0.4121, 0.3878], ["O", 0.5633, 0.4148, 0.0324], ["N", 0.7114, 0.3497, 0.7802], ["Si", 0.2165, 0.8474, 0.0367], ["N", 0.2239, 0.9964, 0.0459], ["N", 0.3484, 0.0588, 0.8497], ["Si", 0.3504, 0.9149, 0.3861], ["Si", 0.2373, 0.2521, 0.5775], ["Mg", 0.101, 0.3424, 0.8054], ["O", 0.2288, 0.939, 0.6429], ["O", 0.1918, 0.1646, 0.4753], ["O", 0.2623, 0.4644, 0.3063], ["Si", 0.6984, 0.0093, 0.2843], ["O", 0.6926, 0.604, 0.8858], ["O", 0.9796, 0.0711, 0.5769], ["Mg", 0.5662, 0.5431, 0.1539], ["O", 0.0297, 0.999, 0.2107], ["O", 0.6235, 0.1202, 0.3305], ["Mg", 0.8535, 0.4872, 0.1887], ["Mg", 0.6984, 0.0123, 0.0201], ["Mg", 0.1657, 0.5422, 0.9534], ["Si", 0.628, 0.726, 0.9311], ["O", 0.7109, 0.6333, 0.2529], ["Si", 0.9554, 0.354, 0.9958], ["Mg", 0.0242, 0.7142, 0.485], ["O", 0.3019, 0.7987, 0.451], ["Mg", 0.4228, 0.4127, 0.9417], ["Mg", 0.3848, 0.6945, 0.343], ["N", 0.3483, 0.2011, 0.6578], ["Mg", 0.2261, 0.2877, 0.0503], ["O", 0.2158, 0.8054, 0.8998], ["O", 0.1983, 0.5738, 0.1157], ["Mg", 0.1307, 0.0009, 0.5094], ["Mg", 0.1751, 0.0645, 0.1987], ["Mg", 0.4787, 0.8513, 0.1383], ["O", 0.9002, 0.6056, 0.7161], ["O", 0.441, 0.8524, 0.2991], ["Si", 0.9061, 0.9782, 0.1601], ["O", 0.8813, 0.9958, 0.0179], ["Mg", 0.7104, 0.331, 0.5917], ["O", 0.5753, 0.265, 0.5223], ["O", 0.5593, 0.4241, 0.2886], ["O", 0.4124, 0.5961, 0.2078], ["Mg", 0.0896, 0.558, 0.2402], ["O", 0.3656, 0.1817, 0.0644], ["Mg", 0.1787, 0.9527, 0.8066], ["Si", 0.4259, 0.5941, 0.5864], ["Mg", 0.8787, 0.5928, 0.8903], ["Mg", 0.6239, 0.2204, 0.8877], ["Mg", 0.5021, 0.9596, 0.8609], ["O", 0.4041, 0.2521, 0.3186], ["Mg", 0.489, 0.1493, 0.4223], ["O", 0.5408, 0.929, 0.6818], ["O", 0.1284, 0.6631, 0.3638], ["O", 0.409, 0.0105, 0.4699], ["O", 0.7344, 0.4441, 0.4709], ["O", 0.2803, 0.3672, 0.5012], ["O", 0.4712, 0.5828, 0.4512], ["O", 0.6373, 0.0533, 0.8643], ["Mg", 0.6362, 0.5487, 0.3846], ["Mg", 0.3753, 0.0164, 0.6366], ["O", 0.1039, 0.7976, 0.1147], ["N", 0.5169, 0.771, 0.8475], ["Si", 0.3505, 0.0538, 0.0029], ["O", 0.7692, 0.3251, 0.2269], ["Mg", 0.7074, 0.4312, 0.9534], ["O", 0.2854, 0.5937, 0.5873], ["O", 0.9473, 0.7312, 0.9643], ["O", 0.1509, 0.2381, 0.207], ["O", 0.7142, 0.1985, 0.0354], ["N", 0.8773, 0.832, 0.1809], ["N", 0.0115, 0.0021, 0.8153], ["O", 0.88, 0.3276, 0.6247], ["O", 0.642, 0.9274, 0.1789], ["O", 0.9825, 0.2221, 0.3628], ["Mg", 0.8838, 0.953, 0.4878], ["O", 0.7535, 0.9205, 0.3831], ["Mg", 0.695, 0.0079, 0.7155], ["N", 0.8076, 0.0775, 0.2133], ["Mg", 0.8131, 0.7416, 0.6362], ["Mg", 0.6653, 0.3051, 0.3568], ["Si", 0.8439, 0.282, 0.7587], ["O", 0.3314, 0.5505, 0.9004], ["O", 0.9567, 0.6252, 0.1729], ["Mg", 0.2424, 0.7713, 0.6053], ["O", 0.0019, 0.4176, 0.2534], ["N", 0.4738, 0.4939, 0.6801], ["O", 0.7241, 0.8268, 0.9549], ["O", 0.434, 0.7341, 0.6309], ["O", 0.4709, 0.2727, 0.834], ["Si", 0.0146, 0.2763, 0.2394], ["Mg", 0.8158, 0.7531, 0.3364], ["Mg", 0.8754, 0.5061, 0.5353], ["O", 0.8583, 0.6805, 0.4821], ["Mg", 0.482, 0.3184, 0.6564], ["O", 0.3441, 0.4009, 0.1011], ["Mg", 0.1095, 0.8436, 0.2987], ["Mg", 0.7169, 0.7737, 0.1349], ["Mg", 0.3675, 0.7119, 0.9293], ["N", 0.1144, 0.5205, 0.7876], ["N", 0.8352, 0.9133, 0.6706], ["N", 0.9434, 0.2403, 0.1046], ["Mg", 0.9724, 0.1166, 0.9424], ["Mg", 0.4695, 0.2949, 0.1646], ["Si", 0.3497, 0.2015, 0.8067], ["N", 0.9446, 0.2801, 0.8638], ["Mg", 0.6315, 0.5369, 0.7387], ["N", 0.8617, 0.4636, 0.0107], ["Si", 0.3057, 0.5141, 0.1779], ["Si", 0.5425, 0.7852, 0.7019], ["Si", 0.0425, 0.5915, 0.6856], ["O", 0.0253, 0.8796, 0.44], ["Mg", 0.244, 0.2744, 0.3455], ["Si", 0.9262, 0.0262, 0.7025], ["O", 0.2566, 0.2904, 0.8684], ["O", 0.823, 0.1368, 0.7284], ["Si", 0.9703, 0.7454, 0.1032], ["Mg", 0.1874, 0.5229, 0.4651], ["O", 0.6516, 0.7046, 0.6634], ["O", 0.0396, 0.5258, 0.5537], ["O", 0.0926, 0.384, 0.9973]]}, "run_times": ["r²SCAN and HSE06 on the channel's crystal in our DFT code (8 atoms): 322 s on 16 vCPUs (Intel Xeon).", "melt, quench and vibrations of the glass with PET-MAD, 6 runs (131 atoms): 1,173 to 3,138 s each on 4 vCPUs (AMD EPYC, Intel Xeon).", "r²SCAN relaxation of the glass in our DFT code, 6 runs (131 atoms): 105 to 505 s each on 16 vCPUs (AMD EPYC, Intel Xeon).", "levels of the glass in our DFT code, once with HSE06 and twice with dielectric-dependent PBE0, 6 runs (131 atoms): 278 to 562 s each on 16 vCPUs (AMD EPYC, Intel Xeon).", "melt and quench of the insulator on the channel with PET-MAD, 10 runs (280 atoms): 535 to 1,618 s each on 16 vCPUs (AMD EPYC, Intel Xeon).", "r²SCAN relaxation of the stack in our DFT code, 10 runs (280 atoms): 223 to 1,150 s each on 16 vCPUs (AMD EPYC, Intel Xeon)."]}